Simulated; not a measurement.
{"formula": "BaSrCu2O4", "space_group": "Amm2", "property": "refractive index and optical absorption", "method": {"name": "r²SCAN by independent particles, moved to HSE06's gap, without excitons, local fields, phonons or spin–orbit coupling", "program": "dft", "known_error": "We have no test on magnets, and in our tests on 54 other crystals with direct gaps over 1.2 eV, it missed the refractive index measured below the gap by 3% on average."}, "notes": ["The onsets share the error of HSE06's gap. In our tests on nine magnetic oxides of copper, HSE06's gap was always wider than the measured one, by 1.4 eV on average.", "The remaining notes are on the crystal's structure and ground state.", "r²SCAN can choose the wrong magnetic order, or give one to a crystal that really has none."], "caution": "Some of these results are doubtful; see the notes after them.", "values": {"refractive_index_at_long_wavelengths": 2.17, "electronic_permittivity": 4.83, "refractive_index_at_589_nm": 2.31, "refractive_index_at_589_nm_by_polarisation": {"along a": 3.02, "along b": 1.86, "along c": 2.07}, "birefringence_at_long_wavelengths": 0.832, "birefringence_at_589_nm": 1.156, "abbe_number": 9.0, "onset_of_direct_absorption_at_1_per_μm_eV": 3.25, "onset_above_band_gap_eV": 0.15, "onset_of_direct_absorption_at_10_per_μm_eV": 3.31, "direct_absorption_at_589_nm_per_μm": 0, "efficiency_of_an_ideal_solar_cell_0.5_μm_thick_by_direct_absorption_percent": 2.4}, "structure": {"cell": {"a": 3.974, "b": 3.785, "c": 16.406}, "sites": [["Ba", "2a", 0, 0, 0], ["Sr", "2b", 0.5, 0, 0.3319], ["Cu", "2a", 0, 0, 0.7288], ["Cu", "2b", 0.5, 0, 0.6064], ["O", "2a", 0, 0, 0.6151], ["O", "2a", 0, 0, 0.8427], ["O", "2b", 0.5, 0, 0.4887], ["O", "2b", 0.5, 0, 0.7226]], "relaxed_in": "r²SCAN", "starting_structure": "a calculated one from the Open Quantum Materials Database"}, "ground_state": {"method": "r²SCAN", "program": "dft", "energy_above_hull_meV_per_atom": 21, "magnetic_order": "antiferromagnetic"}, "notes_on_the_results": {"notes": ["Every transition is moved up by 2.25 eV, which makes the least direct gap 3.25 eV, as in HSE06. The band gap in HSE06 is 3.11 eV, and without phonons nothing is absorbed between the two.", "The transition across r²SCAN's least direct gap is forbidden or nearly so: its Kane energy 2|p|²/m is under 0.01 eV. The first transition at that point whose mean Kane energy is 1 eV or more lies 0.30 eV higher. But absorption is strong just above that gap, so the transition across the least direct gap doesn't describe the edge.", "Some polarisation reaches 1 per μm at 3.25 eV. But they don't all reach it at once until 4.36 eV. By axis, it is first reached at 3.25 eV along a, 4.36 eV along b and 3.25 eV along c.", "Up to 10 eV, the mean ε₂, smoothed, has peaks of 16 at 3.7 eV, 3.8 at 6.0 eV and 3.4 at 7.3 eV.", "The mean indices, the absorption, its onsets and the efficiency are from n and k averaged over the three principal polarisations, whose permittivities are the eigenvalues of the complex tensor. The electronic permittivity is the mean of those eigenvalues in the static limit, and so needn't be the mean index squared.", "Sunlight (AM1.5G) offers 1.3 mA/cm² above the band gap of 3.11 eV, of which a film 500 nm thick on a mirror, with no reflection at its front, absorbs 0.9 by direct transitions. With only the radiative loss of a perfect absorber with that gap, a film's efficiency would be 2.4%. That is as uncertain as the absorption near the edge.", "The shift exceeds the gap that it corrects, so the strength of the absorption near the edge is uncertain. Where that absorption is strong, the index is uncertain too, even at long wavelengths. In a magnet one shift for all transitions is crude, and those within an ion's own shell, which colour many such crystals, are missing. Its magnetic order, with its orbitals, has less symmetry than the given structure, and so adds to any difference between polarisations. Domains, or warmth, would average that part out.", "The order of its spins splits polarisations that the given structure makes alike, so the spread of the onsets is unsure, and the birefringence may owe something to that order.", "The remaining notes are on the crystal's structure and ground state.", "Without a U, the gap in r²SCAN of a compound with moments on an open d shell can be several times too narrow."]}, "run_times": {"this_property": ["HSE06 single point with band energies (16 atoms, 36 k-points, bands at 8 k-points, spin-polarised): 1.9 min on 16 vCPUs (AMD EPYC).", "r²SCAN single point with independent-particle optics, 2 runs (16 atoms, 192 k-points, spin-polarised): 2.2 min (1 k-point for the optics, 42 empty bands) and 46 min (72 empty bands) on 16 vCPUs (AMD EPYC).", "Together these used 13 vCPU-hours."]}}